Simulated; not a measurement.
{"formula": "Pd3Ag2Au6", "space_group": "C2/m", "property": "optical response and colour of a metal", "method": {"name": "r²SCAN", "program": "dft", "known_error": "In our tests on 21 metals, its reflectance near 633 nm missed the measured one by 4 percentage points in the median, but by 19 to 28 in copper, TiN and AuAl₂, and in an earlier test by 38 in VN."}, "notes": ["The spectrum is that of independent particles, without local fields or spin–orbit coupling. The free electrons' damping isn't calculated, but taken as 0.1 eV. The transitions between bands are smeared by 0.1 eV, and their lifetimes, which would smooth peaks and dips, are left out.", "A reflectance is a flat surface's at normal incidence, and the colour is that of its mirror reflection in daylight. They and ε are means over polarisations. The film is free-standing and has that mean ε, and the sunlight is AM1.5G. The sphere is far smaller than the wavelength, and a value for a range is a mean over photon energy.", "r²SCAN puts the filled d bands of Au too high, so any transitions from them begin too low, in a true metal by some tenths of an eV.", "The lowest plasmon is taken as the first energy at which ε₁ rises through zero with an ε₂ under 2, or under 5 if that zero is sharp."], "values": {"unscreened_plasma_energy_of_free_electrons_eV": 5.81, "least_unscreened_plasma_energy_over_polarisations_eV": 5.09, "polarisation_of_plasmon_and_onset": "in the direction in which the crystal conducts best", "lowest_plasmon_eV": null, "interband_onset_eV": null, "reflectance_percent": {"450 nm": 51, "550 nm": 56, "633 nm": 61, "650 nm": 61}, "permittivity_at_633_nm": {"ε1": -7.3, "ε2": 14}, "interband_ε2": {"0.5 eV": 86, "0.75 eV": 44, "1 eV": 19, "1.25 eV": 17, "1.5 eV": 16, "2 eV": 14, "3 eV": 10, "5 eV": 4.8}, "plasmonic_quality_−ε1/ε2_at_633_nm": 0.51, "colour_CIELAB": {"L*": 80, "a*": 1, "b*": 6, "C*": 6}, "sunlight_absorbed_by_an_opaque_piece_percent": 33, "daylight_through_a_10_nm_film_percent": 32, "width_of_hyperbolic_range_eV": 0.0, "absorption_of_a_small_sphere_in_water_um2_per_um3": {"400 to 700 nm": 22, "700 to 1350 nm": 5.3}, "mean_interband_ε2_from_800_to_2500_nm": 32}, "structure": {"cell": {"a": 9.035, "b": 4.08, "c": 10.31, "beta": 105.06}, "sites": [["Pd", "2a", 0, 0, 0], ["Pd", "4i", 0.0916, 0, 0.6349], ["Ag", "4i", 0.1807, 0, 0.2736], ["Au", "4i", 0.2725, 0, 0.9078], ["Au", "4i", 0.365, 0, 0.5447], ["Au", "4i", 0.454, 0, 0.1826]], "relaxed_in": "r²SCAN", "starting_structure": "a calculated one from the Alexandria database"}, "ground_state": {"method": "r²SCAN", "program": "dft", "energy_above_hull_meV_per_atom": 0, "magnetic_order": "none"}, "notes_on_the_results": {"notes": ["The free electrons' plasma energy is 5.81 eV (6.8 nearly perpendicular to the bc plane, 5.4 along b and 5.1 at 3° from c). The plasmon is given for light polarised in the direction in which the crystal conducts best. That polarisation's ε₁ first rises through zero at 5.85 eV, but with an ε₂ of 4.1 that is too damped to count as a plasmon. With such a loss a zero counts only if its width is under a fifth of its energy, and this one's width is 5.66 eV. That polarisation has no plasmon up to 24 eV.", "For light polarised in the direction in which the crystal conducts best, the ε₂ of the transitions between bands is already over 1 at 0.3 eV, the lowest energy that is looked at, so no onset is given.", "At 633 nm, depending on the polarisation, the reflectance runs from 57 to 63%, a contrast of 6 points.", "The absorption of a small sphere of it in water has no strong, clear peak between 0.5 and 5 eV, but rises to 85 μm² per μm³ by 5 eV. The sphere's plasmon needs ε₁ near −3.5 and a small ε₂.", "From 5.62 eV to 5.87 eV, ε₁ is negative for one polarisation and positive for another. But to count as hyperbolic it has to be larger in size than ε₂ in both, and no such range is 0.05 eV wide. Within that stretch it comes nearest at 5.75 eV, where ε is −0.16 + 4.1i at 28° from a and 0.15 + 4.2i at 13° from c."]}, "run_times": {"this_property": ["r²SCAN single point with independent-particle optics (11 atoms, 384 k-points, 192-point k-mesh for the optics, 175 bands, k·p interpolation between the k-points): 81 s on 16 vCPUs (AMD EPYC)."]}}